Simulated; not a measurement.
{"formula": "NaScAs2O7", "space_group": "C2", "property": "electric field gradients and quadrupole couplings", "method": {"name": "r²SCAN", "program": "dft", "known_error": "In our tests on 74 crystals, 83 quadrupole couplings of various elements lay typically 10% from the measured ones, and within 25% four times in five, though small ones can be far off."}, "notes": ["The gradients are for atoms at rest. Vzz is the tensor's principal value of largest size. A coupling is the size of eQVzz/h, for the isotope's tabulated quadrupole moment Q (Stone, IAEA, INDC(NDS)-0833, 2021). A site's number counts its element's sites in the structure's order.", "The remaining notes are on the crystal's structure and ground state.", "The gap in r²SCAN is typically 20 to 30% too narrow, by our tests."], "values": {"sites": {"Na": {"Vzz_1e21_V_per_m2": 1.84, "asymmetry": 0.48, "isotope": "23Na", "quadrupole_coupling_size_MHz": 4.62, "highest_NQR_line_MHz": 2.4}, "Sc": {"Vzz_1e21_V_per_m2": -0.98, "asymmetry": 0.56, "isotope": "45Sc", "quadrupole_coupling_size_MHz": 5.19, "highest_NQR_line_MHz": 1.08}, "As": {"Vzz_1e21_V_per_m2": 12.9, "asymmetry": 0.15, "Vzz_axis": "towards a neighbouring O", "isotope": "75As", "quadrupole_coupling_size_MHz": 96.8, "highest_NQR_line_MHz": 48.6}, "O1": {"Vzz_1e21_V_per_m2": 14.8, "asymmetry": 0.55, "isotope": "17O", "quadrupole_coupling_size_MHz": 9.17, "highest_NQR_line_MHz": 2.61}, "O2": {"Vzz_1e21_V_per_m2": 13.8, "asymmetry": 0.14, "isotope": "17O", "quadrupole_coupling_size_MHz": 8.53, "highest_NQR_line_MHz": 2.55}, "O3": {"Vzz_1e21_V_per_m2": 13.6, "asymmetry": 0.17, "isotope": "17O", "quadrupole_coupling_size_MHz": 8.42, "highest_NQR_line_MHz": 2.51}, "O4": {"Vzz_1e21_V_per_m2": 13.6, "asymmetry": 0.12, "isotope": "17O", "quadrupole_coupling_size_MHz": 8.41, "highest_NQR_line_MHz": 2.52}}}, "structure": {"cell": {"a": 6.959, "b": 8.74, "c": 4.828, "beta": 101.97}, "sites": [["Na", "2a", 0, 0, 0], ["Sc", "2a", 0, 0.3851, 0], ["As", "4c", 0.2143, 0.7162, 0.414], ["O", "2b", 0, 0.7925, 0.5], ["O", "4c", 0.123, 0.2051, 0.2807], ["O", "4c", 0.1685, 0.5476, 0.2535], ["O", "4c", 0.2384, 0.3531, 0.8039]], "relaxed_in": "r²SCAN", "starting_structure": "a calculated one from the Materials Project"}, "ground_state": {"method": "r²SCAN", "program": "dft", "energy_above_hull_meV_per_atom": 0, "magnetic_order": "none"}, "notes_on_the_results": {"notes": ["Among the atoms of As, Vzz lies along 2 different directions.", "By Löwdin's projections, As's p orbital along the axis of Vzz holds 0.66 electrons, and the two across it 0.66 each on average. These counts move charge from anions to cations, so they compare only between sites with like neighbours, and to about 0.03 electron. In our tests an imbalance of under 0.2 electron followed the gradient poorly."]}, "run_times": {"this_property": ["r²SCAN single point with electric field gradients (11 atoms, 288 k-points): 18 s on 4 vCPUs (AMD EPYC).", "r²SCAN single point (11 atoms, 288 k-points): 25 s on 4 vCPUs (AMD EPYC).", "Together these used 2.9 vCPU-minutes."]}}